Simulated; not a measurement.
{"formula": "CaGe(BO3)2", "space_group": "R-3", "property": "point defect", "of": {"defect": "Sb on Ge's site"}, "method": {"name": "r²SCAN supercell at one k-point, searched from several starting structures in PBEsol, relaxed in VASP, given its energies by single points in our DFT code, corrected for its size, and set against HSE06's band edges", "program": "VASP 6.6.1 for the supercells' structures, with our DFT code for their energies, our DFT code for the band edges and the permittivity, and pydefect 0.10.1 for the correction", "known_error": "Twenty donors' levels were 0.15 eV from measured ones on average, but the seven deeper than 0.1 eV were 0.4 off and the worst 1.4; formation energies were 0.5 eV off for Schottky and Frenkel pairs, nearly all in halides, and a like calculation of neutral oxygen vacancies was 0.8 eV off. All those tests but the oxygen vacancies' had VASP's energies for the supercells, and not our DFT code's. The cells weren't relaxed again in our DFT code, which would usually change the energies only slightly. A capture's relaxation and emission peak are more sensitive to that."}, "notes": ["Charges from +1 to −1 were calculated, in a supercell of 110 atoms whose images lie 10.8 Å apart. There, at one mean-value k-point, away from Γ, VASP relaxed ten defect structures with PBEsol, and then, with r²SCAN, the best at each charge that the defect held. A relaxation stops, often at its first step in the second functional, once it is predicted to gain under 4 meV more in the first or 8 meV in the second, and that gain is counted. One that runs out of steps may have up to 50 meV left. The size correction (after Kumagai and Oba) uses a static permittivity of 7.5 to 9.4 by axis.", "The remaining notes are on the crystal's structure and ground state.", "The gap in r²SCAN is typically 20 to 30% too narrow, by our tests."], "caution": "Some of these results are doubtful; see the notes after them.", "values": {"host_band_gap_eV": 6.7, "stable_charges": [1, -1], "transition_levels": [{"charges": "+1/-1", "above_valence_band_eV": 4.42, "below_conduction_band_eV": 2.28}], "formation_energy_with_fermi_level_at_valence_band_top_eV": {"+1": -2.97, "0": 1.75, "-1": 5.86}, "formation_energy_with_fermi_level_in_mid_gap_eV": 0.38, "growth_for_these_energies": {"favours_the_defect": "most", "chemical_potentials_from_elements_at_0_K_eV": {"Sb": -0.45, "Ge": -1.37}, "in_equilibrium_with": ["the phases into which the crystal would decompose, in its place", "solid GeO₂ from the Materials Project", "solid Ca₂B₆O₁₁ from the Materials Project", "solid Ca₁₀Ge₁₆B₆O₅₁ from the Materials Project", "solid Sb₂O₃ from the Materials Project", "solid CaSb₂O₆ from the Materials Project"]}, "capture_of_a_carrier": {"charge_before": -1, "captures": "hole", "zero_phonon_line_eV": 4.11, "relaxation_energy_eV": 1.49, "mean_phonon_energy_meV": 75, "huang_rhys_factor": null, "classical_barrier_to_nonradiative_capture_eV": null, "emission_peak_if_radiative_eV": 2.62, "emission_width_at_300_K_eV": 0.83}}, "structure": {"cell": {"a": 4.708, "c": 15.637}, "sites": [["Ca", "3a", 0, 0, 0], ["Ge", "3b", 0, 0, 0.5], ["B", "6c", 0, 0, 0.2335], ["O", "18f", 0.0207, 0.4013, 0.9042]], "relaxed_in": "r²SCAN", "starting_structure": "a calculated one, made by putting other elements into a structure from the Materials Project or the Crystallography Open Database and relaxing it with the learned potential PET-OMat"}, "ground_state": {"method": "r²SCAN", "program": "our DFT code", "energy_above_hull_meV_per_atom": 6, "magnetic_order": "none"}, "notes_on_the_results": {"notes": ["Aligned by the mean electrostatic potential, HSE06's valence-band top lies 0.87 eV below r²SCAN's, and its conduction-band bottom 0.34 eV above r²SCAN's, whose gap is 5.49 eV with the supercell's settings. Unless it is said below, a deep level stays put while those edges move, so its depth changes by that edge's shift.", "The formation energies and levels are from single points in our DFT code with r²SCAN, at the same k-point, on the structures that VASP relaxed: the perfect cell's and the defect's at charges of +1, 0 and −1. The elements' energies are our DFT code's too, as the chemical potentials are. The structures, the spins, the orbitals that decide which states count and the relaxation that follows a capture are VASP's. So are r²SCAN's own gap and band edges above, and the energy by which the perfect crystal traps a carrier, which therefore compares only roughly with the energies here.", "The level (+1/−1) takes more than one electron at once (negative U), and there the charge 0 lies 0.31 eV higher.", "At a charge of +1, it has 6 O at 1.97 Å, where Ge had 6 O at 1.89 Å. At a charge of −1, it has 6 O at 2.10 to 2.43 Å, where Ge had 6 O at 1.89 Å, and 2 O atoms have moved 0.6 to 0.7 Å away from the defect's site.", "These energies put the crystal 6 meV per atom above its competing phases of other formulas, which is within the functional's error, so it is taken as level with them, which narrows the chemical potentials' range or fixes them.", "At a charge of −1 the defect can capture a hole from the valence-band top, which frees 4.11 eV. The atoms then move, by 3.8 amu^½ Å in mass-weighted distance, and give 1.49 eV to phonons, so the emission peaks at 2.62 eV. Of that relaxation, 0.38 eV is the correction for the cell's size, mostly for the ions' polarisation beyond it. The motion and its forces are only those within the cell. By the forces that set off that motion, the phonons' mean energy is 75 meV. That makes the band 0.78 eV wide at half its height in the cold, and 0.83 eV at 300 K. The classical barrier to capture and the Huang–Rhys factor are too sensitive to the small forces that were left on the initial structure to be given. Any error in HSE06's gap passes into these energies. This capture is at the level (0/−1), 4.11 eV above the valence-band top and 2.59 eV below the conduction-band bottom. That isn't among the levels above, since the state at a charge of 0 misses being stable by 0.31 eV where it comes nearest. In that state, with one unpaired electron and 34% of the atoms' spin on one Sb, it has 6 O at 2.10 Å, where Ge had 6 O at 1.89 Å. Stiff modes rule the phonons' mean energy, so a Huang–Rhys factor made from it would be a lower bound. The hole is taken from its band's edge, though by this method it first traps itself in this crystal, by 0.85 eV, which would lower the zero-phonon line by as much. In our tests in GaN, this method's emission peaks were 0.15 to 0.9 eV too low.", "O₂ is taken as no richer than at 1000 K and 1 bar, and all else is at 0 K. With the Fermi level less than 2.97 eV above the valence-band top, or less than 0.84 eV below the conduction-band bottom, its energy is below zero, so it would form until it had pushed the Fermi level back.", "Only the nearest neighbours are listed, so longer bonds may be left out. HSE06 often makes so wide a gap too narrow, by a few tenths of an eV or, in the widest, by over 2 eV, so levels may lie further from one edge or both than is given, and one just inside the true gap may be missed. The edges' error also passes into the formation energies of charged states, and of those with a shallow or localised carrier."]}, "run_times": {"this_property": ["Our DFT code, r²SCAN single point, 5 runs: from 3 s (10 atoms, 100 k-points) to 86 s (110 atoms, 1 k-point, spin-polarised) on 4 vCPUs (Intel Xeon), summing to 4.1 min.", "Our DFT code, HSE06 single point with band energies (10 atoms, 4×4×4 k-mesh, bands at 1 k-point): 20 s on 16 vCPUs (Intel Xeon).", "Our DFT code, r²SCAN single point with band energies (10 atoms, 196 k-points, bands at 4 k-points): 4 s on 4 vCPUs (AMD EPYC).", "Our DFT code, r²SCAN DFPT Γ-point phonons, permittivity and Born charges with their ground state (10 atoms, 100 k-points, further k-points of its own for the field's response): 17 s on 4 vCPUs (Intel Xeon 6975P-C).", "pydefect, finite-size charge corrections, 10 runs: 2 to 4 s each on 4 vCPUs (AMD EPYC), summing to 32 s.", "Its runs, timed or not, include those on the perfect crystal, and any on an element, but not those behind its hull of competing phases."]}}